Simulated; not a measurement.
{"formula": "Ge3Sb4O12", "space_group": "I-43d", "property": "vacancy", "of": {"defect": "Sb vacancy", "charge": 0}, "method": {"name": "r²SCAN supercell, relaxed in a fixed cell", "program": "dft", "known_error": "In 25 pure metals the vacancy's energy was 0.3 eV from the measured one on average and up to 1.1 eV off, and five vacancies other than O's in compounds with a gap were 0.2 to 1.1 eV too low; no alloy or metallic compound was checked, and of magnetic compounds only two oxides, whose O vacancies were 0.3 and 0.9 eV too high."}, "notes": ["Only the neutral defect was calculated, though in a crystal with a gap a charged one may cost less.", "The values leave out spin–orbit coupling.", "The remaining notes are on the crystal's structure and ground state.", "The gap in r²SCAN is typically 20 to 30% too narrow, by our tests."], "structure": {"cell": {"a": 10.553}, "sites": [["Ge", "12a", 0.375, 0, 0.25], ["Sb", "16c", 0.0979, 0.0979, 0.0979], ["O", "48e", 0.0337, 0.1189, 0.6786]], "relaxed_in": "r²SCAN", "starting_structure": "a calculated one from the Materials Project"}, "values": {"formation_energy_with_its_atom_put_in_its_element_eV": null, "element_as": null, "change_of_net_moment_muB": null}, "ground_state": {"method": "r²SCAN", "program": "dft", "energy_above_hull_meV_per_atom": 8, "magnetic_order": "none"}, "notes_on_the_results": {"notes": ["Its energy isn't settled. Of the 43 atoms over 5.3 Å away, it moves 1 by more than the 0.5 Å that is allowed. The largest such move is O's 0.59 Å, so the supercell may be too small for it, or the crystal unstable. In a supercell of 76 atoms that repeats every 10.6 Å, the calculation gave 5.24 eV for the vacancy, against rhombohedral Sb (space group R-3m). The cell's net moment changed by 1.00 μB. A lone vacancy's energy in this crystal may be very different, so nothing here counts as a value. A learned potential (PET-OMat) gave DFT its first guess. Two further starting structures for DFT had a new bond between two of the vacancy's anions, or one anion moved into the empty site. Those gave no clearly lower form."]}, "run_times": {"this_property": ["The learned potential PET-OMat, relaxations of a supercell with a vacancy (75 atoms, 1 defect position): 2.6 min on 16 vCPUs (AMD EPYC).", "r²SCAN relaxation in a fixed cell, 13 runs (4 k-points): from 18 s (75 atoms, 7 steps) to 55 s (76 atoms, 15 steps) on 16 vCPUs (AMD EPYC), summing to 7.3 min.", "r²SCAN single point, 16 runs (75 atoms, spin-polarised): from 14 s (4 k-points) to 1.9 min (3×3×3 k-mesh) on 16 vCPUs (AMD EPYC), summing to 7.8 min.", "r²SCAN single point, 2 runs (38 atoms): 11 s (2×2×2 k-mesh) and 25 s (54 k-points) on 4 vCPUs (AMD EPYC).", "Together these used 4.8 vCPU-hours.", "Its runs, timed or not, include those on the perfect crystal, but not any shared ones behind its element's energy."]}}